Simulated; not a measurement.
{"defect": "a vacancy of S", "passivant": "2 H", "place": "1.5 Å into the monolayer MoS₂ from interface 1, monolayer MoS₂ under amorphous SiO₂", "stack": "amorphous SiO₂ on monolayer MoS₂", "series": ["the passivants of one S vacancy (at S10, a vacancy of S) in a stack of amorphous SiO₂ on monolayer MoS₂, by the passivant"], "model": "The clean cell has 183 atoms and is 12.7 × 11.0 Å in the plane. It repeats 6 Å of monolayer MoS₂ and 16 Å of amorphous SiO₂, with no vacuum. The periodic stack alternates unstrained monolayer MoS₂ with amorphous SiO₂, whose outermost O atoms are 14 Å apart, across van der Waals gaps. The oxide's faces have 2.9 hydroxyl groups per nm². The oxide was melted and quenched alone, between flat walls, on the learned potential NEP89, and then annealed on the learned potential PET-MAD, while a restraint kept the film from polarising along the normal. This one was chosen from 8 that r²SCAN+rVV10 relaxed, by their energies, gaps, built-in fields and odd coordinations. r²SCAN+rVV10 aged it by keeping whichever of 84 local disturbances lowered it, and relaxed its atoms and its period. It is one model of many possible local structures.", "method": "Plane-wave PAW DFT in our DFT code, with waves that fade out about a cutoff of 510 eV and end at 561, the one k-point (¼, ¼, ¼) and 0.01 eV of Gaussian smearing. The meta-GGA r²SCAN and the screened hybrid HSE06 each relaxed all the atoms, at a fixed lattice. In this stack r²SCAN has rVV10 and HSE06 has D3(BJ), and the others have no dispersion. In the model that corrects for periodic images, the sheet has its bulk crystal's permittivities over one layer's spacing, and a further 0.6 Å of vacuum, with smoothed edges, parts it from the insulator on each side. That width was fitted to the far atoms' potentials in 58 charged states of such stacks with glasses, and in five with h-BN. The learned potential PET-MAD, which knows no charge, relaxed 48 starts of the bare defect and 102 with the passivant, and proposed their forms. Rough neutral single points, and then the relaxed states' orbitals, suggested which charges could be stable with the Fermi level between about -0.2 and 2.4 eV on HSE06's scale below. No charge past ±4 was tried, nor past ±2 in a cell that differs from the clean one only by an O atom or an added H. r²SCAN relaxed the likeliest forms, and any that were built by rule, with the charge +4, +3, +2, +1, 0, −1, −2, −3 or −4 when bare and +3, +2, +1, 0, −1, −2, −3 or −4 with the passivant. In each charge that the bare defect or the passivated one held, it also relaxed any new form among the lowest two that another learned potential found from those forms and 32 or more distortions. For the bare and the passivated defect that search had two rounds, whose starts and forms are counted together, repeats included. The second had more and other distortions, and handed up to twice as many forms to r²SCAN. HSE06 relaxed the lowest of them, and further starts. Each charge's lowest state was then solved again with a free spin and a search for lower electronic states. A charge counts only if it stays at the defect, and its periodic images are removed by this study's own solution of Komsa and Pasquarello's model for layered dielectrics. The single points are only of the charges that HSE06 holds. So small a cell can't show a shallow level. A layer's band edges are calculated apart, in the same functional on a k-mesh, and lined up by the potential at its inner atoms. They are the bulk material's, and lack a thin layer's confinement, though a monolayer's are those of the lone sheet. A crystal's have r²SCAN's shift from spin–orbit coupling, which nothing else has, and a glass's lie in the tails of its bands. No energy has vibrations or temperature.", "known_errors": "Against 10 measured activation energies of H₂'s reaction with dangling bonds and of the H's loss, with zero-point terms, HSE06 was 0.35 eV off on average (16% of their size). That missed our marks, but beat predicting no change between like cases. The others' mean misses were: HISS 0.36 eV (17%), r²SCAN 0.39 eV (18%). At the Si and Ge of a channel, its barriers counted from H₂ in the gas were on average 0.33 eV too low (21%), and its energies to free an H atom 0.48 eV too high (18%). Some of the measured barriers count from H₂ dissolved in the oxide, which could move that first error by 0.1 eV (6%) either way. Those are all in Si, SiGe, SiC or SiO₂, and no other material's, passivant's or step's energy was checked. r²SCAN's anharmonic X–H stretches were on average 2.6% from 12 measured ones, some of them on free surfaces. That failed our check, as it did no better between like cases than predicting no change. Against 10 measured levels of dangling bonds at Si and SiC under SiO₂, HSE06 was 0.58 eV off on average (28% of the gap). That failed our check, as it did no better between like cases than predicting no change. On Si its +1/0 levels were on average 0.31 eV too low (28%), and its 0/−1 levels 0.13 eV too high (12%). On SiC those of a C adatom over a second-layer C, which may not be the measured centre, were 2.01 eV too high (62%). Against 46 measured levels of main-group defects in bulk crystals, placed in the middle of such stacks' channels, HSE06 gave a value for 43, and was 0.13 eV off on average (7% of the gap). That missed our marks, but beat predicting no change between like cases. Against 24 measured levels of transition metals placed likewise, HSE06 was 0.18 eV off on average (13% of the gap). That passed our check. Against 9 measured levels in insulators, which are less surely assigned, HSE06 gave a value for 7, and was 0.54 eV off on average (8% of the insulator's calculated gap), mostly too low. That missed our marks, but beat predicting no change between like cases. Against 36 measured valence offsets at insulators, HSE06 was 0.73 eV off on average (36% of their size), mostly too low. That missed our marks, but beat predicting no change between like cases. HSE06's isotropic hyperfine couplings were a median of 22% from 9 measured ones. That missed our marks, but beat predicting no change between like cases. This stack's HSE06 barrier for holes from MoS₂ into amorphous SiO₂, as a mean over its interfaces, is 1.17 eV (30%) under one laboratory's measurement. A 4×4 k-mesh moved r²SCAN's formation energies of seven defects by up to 0.03 eV (about 1%) in a stack on Si that is 12 Å wide, and a Si vacancy's by 0.18 eV (about 5%) in one of 11 Å. The search for forms had one round unless the method says two, and it can miss a lower one, above all in a glass. After one round, a harder search put some charge over 0.1 eV lower in r²SCAN in 18 of 70 random defects, by 0.55 eV on average (19% of those formation energies) and up to 1.3. After two, a third round did so in 8 of 50 others, by 0.47 eV on average (23% of those formation energies) and up to 1.0. A state with fewer than two unpaired electrons had our DFT code's light search for lower electronic states, and its standard one lowered none of 180 such states. In 139 defects, VASP's r²SCAN levels on the same structures differed by 0.02 eV on average (0.8% of the first layer's HSE06 gap). In 73 cases drawn at random, a wider search from another seed found a passivated form over 0.1 eV lower in r²SCAN for 21, by up to 3.44 eV (74% of its binding energy). In 69 cases, VASP's r²SCAN binding energy on the same structures differed by 0.03 eV on average (0.5%).", "notes": ["The lone interstitial: In HSE06's charge +1 it brings the new bond O149–H184. In HSE06's charge −1 it brings the new bond S10–H184.", "At a level outside the gap of monolayer MoS₂, one of the two charges would in time give its carrier to those bands. It stays at the defect here, since this thin cell's gap is wider or its own atoms hold it.", "Bare: In r²SCAN charge −2 lies 0.21 eV lower, by its relaxation alone, once the defect has moved to a site nearby, which isn't counted here.", "Bare: In charge −2 the atoms ended in different forms in HSE06 and r²SCAN, so part of their difference is one of structure.", "Bare: In HSE06's charge −2 the whole sheet has slid along the film, as only so small a cell allows. That is in its energy.", "Bare: HSE06's charge −1 has opposed spins, and is a broken-symmetry state.", "With the passivant: In charge 0 and −2 the atoms ended in different forms in HSE06 and r²SCAN, so part of their difference is one of structure.", "With the passivant: In HSE06's charge −2 the whole sheet has slid along the film, as only so small a cell allows. That is in its energy.", "Bare: In HSE06's charge −2 the atoms that have moved or rebonded reach nearly or right across the cell, so that form may need its own periodic images. "], "conventions": "Edges, levels and orbitals count from each functional's own valence edge of monolayer MoS₂, where that layer comes nearest to the bare defect, though a lone interstitial inside that layer counts from the edge at its own place. A built-in field makes that edge vary with depth, which moves any energy that changes the charge. A binding energy is what it takes to remove the passivant, and a reaction energy is negative where passivation gives energy off. An energy at an edge or at mid-gap has the Fermi level there in monolayer MoS₂, and each defect in its lowest held charge. Atoms keep their numbers in the clean stack, added ones follow those, and z runs across the layers. Each near atom is at its periodic image nearest the defect, so a bond may cross the cell's edge. An IAO charge is an atom's charge in our DFT code's intrinsic atomic orbitals.", "band_edges_eV": {"HSE06": {"monolayer MoS₂": {"valence": 0.0, "conduction": 2.12}, "amorphous SiO₂": {"valence": -2.7, "conduction": 4.77}}, "HISS": {"monolayer MoS₂": {"valence": 0.0, "conduction": 2.14}, "amorphous SiO₂": {"valence": -3.33, "conduction": 5.22}}, "TASK": {"monolayer MoS₂": {"valence": 0.0, "conduction": 1.76}, "amorphous SiO₂": {"valence": -2.31, "conduction": 6.19}}, "r²SCAN": {"monolayer MoS₂": {"valence": 0.0, "conduction": 1.73}, "amorphous SiO₂": {"valence": -2.06, "conduction": 4.18}}}, "binding_energy_eV": {"against 2 free H atoms": {"with both in charge +1": {"HSE06": 5.88, "HISS": 5.93}, "with both in charge 0": {"HSE06": 5.08, "HISS": 4.89, "r²SCAN": 4.94}, "with both in charge −1": {"HSE06": 5.1, "HISS": 4.82, "r²SCAN": 4.96}, "with both in charge −2": {"HSE06": 4.81, "HISS": 4.35, "r²SCAN": 4.71}, "at the valence edge": {"HSE06": 6.2, "HISS": 6.18, "r²SCAN": 5.67}, "at mid-gap": {"HSE06": 5.08, "HISS": 4.89, "r²SCAN": 4.94}, "at the conduction edge": {"HSE06": 5.1, "HISS": 4.77, "r²SCAN": 4.96}}, "against 2 separate atoms of interstitial H, as found at one place 0.4 Å into the monolayer MoS₂": {"at mid-gap, where HSE06 gives that the charge +1": {"HSE06": 2.03, "r²SCAN": 2.04}, "at the conduction edge, where HSE06 gives that the charge −1": {"HSE06": 2.95, "r²SCAN": 3.07}}}, "reaction_energy_at_mid-gap_eV": {"exchanging atoms with H₂ molecules": {"HSE06": -0.55, "HISS": -0.36, "r²SCAN": -0.27}}, "effect on the gap of monolayer MoS₂": {"bare, it has a deep level in the gap; with the passivant, it has a deep level in the gap": ["HSE06", "HISS", "TASK", "r²SCAN"]}, "lowest_held_charges_as_the_Fermi_level_rises_through_that_gap": {"bare": {"HSE06": ["0", "−1"], "HISS": ["0", "−1", "−2"], "TASK": ["0", "−1"], "r²SCAN": ["0", "−1"]}, "passivated": {"HSE06": ["+2", "+1", "0", "−1"], "HISS": ["+2", "+1", "0", "−1"], "TASK": ["+2", "0", "−1"], "r²SCAN": ["+2", "+1", "0", "−1"]}}, "charge_transition_levels_eV": {"bare": {"+1/0": {"HSE06": -0.06, "HISS": -0.05, "TASK": -0.15}, "0/−1": {"HSE06": 1.45, "HISS": 1.18, "TASK": 1.44, "r²SCAN": 1.33}, "−1/−2": {"HSE06": 2.13, "HISS": 2.09, "TASK": 2.14, "r²SCAN": 2.09}}, "passivated": {"+2/+1": {"HSE06": 0.38, "HISS": 0.3, "TASK": 0.52, "r²SCAN": 0.25}, "+1/0": {"HSE06": 0.74, "HISS": 0.99, "TASK": 0.31, "r²SCAN": 0.48}, "0/−1": {"HSE06": 1.43, "HISS": 1.25, "TASK": 1.39, "r²SCAN": 1.31}, "−1/−2": {"HSE06": 2.42, "HISS": 2.57, "TASK": 2.31, "r²SCAN": 2.34}}}, "agreement_of_the_functionals": {"spread_of_the_binding_energy_at_mid-gap": "0.19 eV, or 4% of HSE06's binding energy", "all_give_the_reaction_with_the_elements_one_sign": true}, "bare_at_mid-gap_in_HSE06": [{"charge": "0", "net_spin_moment_mu_B": 0, "atoms": [{"atom": "Mo23", "bonds_angstrom": {"S11": 2.355, "S25": 2.373, "S14": 2.377, "S24": 2.381, "S13": 2.385}, "iao_charge": 0.37, "iao_charge_in_the_clean_stack": 0.41}, {"atom": "Mo9", "bonds_angstrom": {"S11": 2.356, "S4": 2.37, "S3": 2.372, "S5": 2.376, "S2": 2.383}, "iao_charge": 0.38, "iao_charge_in_the_clean_stack": 0.41}, {"atom": "Mo20", "bonds_angstrom": {"S11": 2.356, "S7": 2.371, "S22": 2.372, "S8": 2.374, "S21": 2.383}, "iao_charge": 0.38, "iao_charge_in_the_clean_stack": 0.41}], "distances_across_the_defect_angstrom": {"Mo23–Mo20": 3.08, "Mo23–Mo9": 3.08, "Mo9–Mo20": 3.08}, "largest_move_of_a_host_atom_angstrom": {"within 5 Å": 0.13, "beyond": 0.13}, "localised_orbitals": [{"eV": -0.2, "spin": "both", "filling": 1.0, "share_on_the_near_atoms": 0.49, "largest_shares": {"Mo9": 0.1, "Mo20": 0.1, "Mo23": 0.09, "Mo29": 0.04}}, {"eV": 1.76, "spin": "both", "filling": 0.0, "share_on_the_near_atoms": 0.78, "largest_shares": {"Mo20": 0.26, "Mo23": 0.2, "Mo9": 0.11}}, {"eV": 1.79, "spin": "both", "filling": 0.0, "share_on_the_near_atoms": 0.79, "largest_shares": {"Mo9": 0.27, "Mo23": 0.18, "Mo20": 0.12}}], "included_correction_for_periodic_images_eV": 0.0}], "passivated_in_HSE06": [{"charge": "+2", "net_spin_moment_mu_B": 0, "atoms": [{"atom": "H184", "bonds_angstrom": {"O94": 0.984}, "iao_charge": 0.41}, {"atom": "H185", "bonds_angstrom": {"Mo20": 2.026, "Mo23": 2.046, "Mo9": 2.061}, "bond_angles_degrees": [98.6, 98.8, 98.9], "iao_charge": -0.24}, {"atom": "Mo23", "bonds_angstrom": {"H185": 2.046, "S25": 2.373, "S11": 2.379, "S14": 2.379, "S24": 2.38, "S13": 2.382}, "iao_charge": 0.46, "iao_charge_in_the_clean_stack": 0.41}, {"atom": "Mo9", "bonds_angstrom": {"H185": 2.061, "S4": 2.37, "S5": 2.377, "S3": 2.378, "S11": 2.381, "S2": 2.383}, "iao_charge": 0.46, "iao_charge_in_the_clean_stack": 0.41}, {"atom": "Mo20", "bonds_angstrom": {"H185": 2.026, "S22": 2.373, "S7": 2.377, "S11": 2.379, "S8": 2.384, "S21": 2.385}, "iao_charge": 0.45, "iao_charge_in_the_clean_stack": 0.41}], "distances_across_the_defect_angstrom": {"Mo23–Mo20": 3.1, "Mo9–Mo20": 3.1, "Mo23–Mo9": 3.11}, "new_bonds_angstrom": {"Mo9–H185": 2.06, "Mo20–H185": 2.03, "Mo23–H185": 2.05, "O94–H184": 0.98}, "largest_move_of_a_host_atom_angstrom": {"within 5 Å": 0.46, "beyond": 1.54}, "localised_orbitals": [{"eV": 0.48, "spin": "both", "filling": 0.0, "share_on_the_near_atoms": 0.73, "largest_shares": {"Mo20": 0.28, "Mo23": 0.14, "Mo9": 0.1, "H185": 0.08}}, {"eV": 0.53, "spin": "both", "filling": 0.0, "share_on_the_near_atoms": 0.72, "largest_shares": {"Mo9": 0.24, "Mo23": 0.2, "H185": 0.08, "Mo20": 0.06}}], "included_correction_for_periodic_images_eV": 0.3}, {"charge": "+1", "net_spin_moment_mu_B": 1, "atoms": [{"atom": "H184", "bonds_angstrom": {"O94": 0.999}, "iao_charge": 0.39}, {"atom": "H185", "bonds_angstrom": {"Mo23": 1.912, "Mo9": 1.928}, "bond_angles_degrees": [105.0], "iao_charge": -0.21}, {"atom": "Mo23", "bonds_angstrom": {"H185": 1.912, "S14": 2.366, "S11": 2.38, "S13": 2.381, "S24": 2.393, "S25": 2.402}, "iao_charge": 0.43, "iao_charge_in_the_clean_stack": 0.41}, {"atom": "Mo9", "bonds_angstrom": {"H185": 1.928, "S5": 2.366, "S4": 2.367, "S11": 2.381, "S2": 2.395, "S3": 2.401}, "iao_charge": 0.43, "iao_charge_in_the_clean_stack": 0.41}, {"atom": "Mo20", "bonds_angstrom": {"S22": 2.365, "S8": 2.369, "S11": 2.375, "S7": 2.38, "S21": 2.39}, "iao_charge": 0.43, "iao_charge_in_the_clean_stack": 0.41}], "distances_across_the_defect_angstrom": {"Mo23–Mo9": 3.05, "Mo23–Mo20": 3.18, "Mo9–Mo20": 3.18}, "new_bonds_angstrom": {"Mo9–H185": 1.93, "Mo23–H185": 1.91, "O94–H184": 1.0}, "largest_move_of_a_host_atom_angstrom": {"within 5 Å": 0.46, "beyond": 0.27}, "hirshfeld_spins": {"Mo20": 0.74}, "hyperfine_couplings_MHz": [{"atom": "Mo20", "isotope": "Mo-95", "isotropic": 52.7, "principal_values": [18.2, 43.6, 96.2]}, {"atom": "H185", "isotope": "H-1", "isotropic": -13.8, "principal_values": [-21.4, -19.0, -1.1]}, {"atom": "Mo23", "isotope": "Mo-95", "isotropic": 11.0, "principal_values": [4.5, 11.2, 17.3]}, {"atom": "Mo9", "isotope": "Mo-95", "isotropic": 7.6, "principal_values": [2.8, 8.5, 11.5]}], "localised_orbitals": [{"eV": -0.03, "spin": "up", "filling": 1.0, "share_on_the_near_atoms": 0.7, "largest_shares": {"Mo20": 0.36, "Mo23": 0.08, "H185": 0.07, "Mo9": 0.06}}, {"eV": 1.27, "spin": "up", "filling": 0.0, "share_on_the_near_atoms": 0.75, "largest_shares": {"Mo9": 0.24, "Mo23": 0.23, "H185": 0.09, "Mo20": 0.06}}, {"eV": 1.38, "spin": "down", "filling": 0.0, "share_on_the_near_atoms": 0.74, "largest_shares": {"Mo23": 0.23, "Mo9": 0.23, "H185": 0.09, "Mo20": 0.05}}, {"eV": 1.56, "spin": "down", "filling": 0.0, "share_on_the_near_atoms": 0.64, "largest_shares": {"Mo20": 0.26, "Mo9": 0.09, "Mo23": 0.08, "H185": 0.06}}], "included_correction_for_periodic_images_eV": 0.12}, {"charge": "0", "net_spin_moment_mu_B": 0, "atoms": [{"atom": "H184", "bonds_angstrom": {"Mo23": 1.849, "Mo9": 1.869}, "bond_angles_degrees": [109.2], "iao_charge": -0.16}, {"atom": "H185", "bonds_angstrom": {"Mo20": 1.675}, "iao_charge": -0.11}, {"atom": "Mo23", "bonds_angstrom": {"H184": 1.849, "S14": 2.353, "S11": 2.369, "S13": 2.374, "S24": 2.396, "S25": 2.418}, "iao_charge": 0.45, "iao_charge_in_the_clean_stack": 0.41}, {"atom": "Mo9", "bonds_angstrom": {"H184": 1.869, "S5": 2.355, "S4": 2.36, "S11": 2.363, "S2": 2.397, "S3": 2.417}, "iao_charge": 0.46, "iao_charge_in_the_clean_stack": 0.41}, {"atom": "Mo20", "bonds_angstrom": {"H185": 1.675, "S7": 2.373, "S8": 2.382, "S21": 2.382, "S22": 2.385, "S11": 2.407}, "iao_charge": 0.35, "iao_charge_in_the_clean_stack": 0.41}], "distances_across_the_defect_angstrom": {"Mo23–Mo9": 3.03, "Mo9–Mo20": 3.26, "Mo23–Mo20": 3.28}, "new_bonds_angstrom": {"Mo9–H184": 1.87, "Mo20–H185": 1.68, "Mo23–H184": 1.85}, "largest_move_of_a_host_atom_angstrom": {"within 5 Å": 0.12, "beyond": 0.06}, "localised_orbitals": [{"eV": 1.7, "spin": "both", "filling": 0.0, "share_on_the_near_atoms": 0.85, "largest_shares": {"Mo9": 0.25, "Mo23": 0.23, "H184": 0.07, "Mo20": 0.05}}], "included_correction_for_periodic_images_eV": 0.0, "near_atoms_angstrom": {"H185": [0.73, -0.45, -0.06], "H184": [-0.76, 0.46, -0.22], "Mo9": [-1.6, -0.81, -1.3], "Mo23": [-0.1, 1.82, -1.3], "Mo20": [1.65, -0.95, -1.37], "S11": [0.0, 0.01, -2.82], "S2": [-1.56, -2.65, 0.24], "S24": [1.52, 2.68, 0.24], "S7": [1.6, -2.71, 0.22], "S21": [3.16, -0.02, 0.22], "S4": [-3.18, 0.06, 0.23], "S13": [-1.63, 2.75, 0.26], "Mo6": [0.01, -3.63, -1.28], "Mo35": [3.15, 1.81, -1.29], "Mo12": [-3.18, 1.86, -1.32], "O149": [-1.74, -0.03, 3.56], "S3": [-1.59, -2.7, -2.81], "S25": [1.54, 2.73, -2.81], "S5": [-3.18, 0.0, -2.85], "S14": [-1.59, 2.79, -2.84], "S8": [1.58, -2.8, -2.87], "S22": [3.21, 0.03, -2.88]}}, {"charge": "−1", "net_spin_moment_mu_B": 1, "atoms": [{"atom": "H184", "bonds_angstrom": {"Mo23": 1.844, "Mo9": 1.878}, "bond_angles_degrees": [113.4], "iao_charge": -0.15}, {"atom": "H185", "bonds_angstrom": {"Mo20": 1.675}, "iao_charge": -0.1}, {"atom": "Mo23", "bonds_angstrom": {"H184": 1.844, "S14": 2.365, "S11": 2.377, "S13": 2.386, "S24": 2.393, "S25": 2.405}, "iao_charge": 0.41, "iao_charge_in_the_clean_stack": 0.41}, {"atom": "Mo9", "bonds_angstrom": {"H184": 1.878, "S11": 2.37, "S5": 2.371, "S4": 2.377, "S2": 2.396, "S3": 2.398}, "iao_charge": 0.43, "iao_charge_in_the_clean_stack": 0.41}, {"atom": "Mo20", "bonds_angstrom": {"H185": 1.675, "S7": 2.372, "S21": 2.379, "S22": 2.385, "S8": 2.386, "S11": 2.415}, "iao_charge": 0.33, "iao_charge_in_the_clean_stack": 0.41}], "distances_across_the_defect_angstrom": {"Mo23–Mo9": 3.11, "Mo9–Mo20": 3.27, "Mo23–Mo20": 3.29}, "new_bonds_angstrom": {"Mo9–H184": 1.88, "Mo20–H185": 1.68, "Mo23–H184": 1.84}, "largest_move_of_a_host_atom_angstrom": {"within 5 Å": 1.19, "beyond": 1.51}, "hirshfeld_spins": {"Mo9": 0.55, "Mo23": 0.47, "Mo12": -0.15}, "hyperfine_couplings_MHz": [{"atom": "H184", "isotope": "H-1", "isotropic": -85.3, "principal_values": [-103.3, -95.0, -57.6]}, {"atom": "Mo9", "isotope": "Mo-95", "isotropic": 50.9, "principal_values": [29.9, 37.0, 85.8]}, {"atom": "Mo23", "isotope": "Mo-95", "isotropic": 44.9, "principal_values": [26.4, 33.1, 75.2]}, {"atom": "Mo12", "isotope": "Mo-95", "isotropic": -9.0, "principal_values": [-20.6, -8.8, 2.5]}], "localised_orbitals": [{"eV": 0.2, "spin": "down", "filling": 1.0, "share_on_the_near_atoms": 0.58, "largest_shares": {"Mo20": 0.11, "Mo35": 0.09, "Mo23": 0.07, "Mo17": 0.05}}, {"eV": 0.37, "spin": "down", "filling": 1.0, "share_on_the_near_atoms": 0.57, "largest_shares": {"Mo20": 0.11, "Mo6": 0.07, "Mo9": 0.06, "Mo35": 0.05}}, {"eV": 0.45, "spin": "down", "filling": 1.0, "share_on_the_near_atoms": 0.65, "largest_shares": {"Mo12": 0.14, "Mo23": 0.09, "Mo9": 0.08, "H184": 0.04}}, {"eV": 1.19, "spin": "up", "filling": 1.0, "share_on_the_near_atoms": 0.86, "largest_shares": {"Mo9": 0.25, "Mo23": 0.23, "H184": 0.06, "S5": 0.04}}, {"eV": 2.67, "spin": "down", "filling": 0.0, "share_on_the_near_atoms": 0.76, "largest_shares": {"Mo9": 0.2, "Mo23": 0.18, "Mo20": 0.07, "H184": 0.05}}], "included_correction_for_periodic_images_eV": 0.02}, {"charge": "−2", "net_spin_moment_mu_B": 0, "atoms": [{"atom": "H184", "bonds_angstrom": {"Mo23": 1.87, "Mo9": 1.871}, "bond_angles_degrees": [116.4], "iao_charge": -0.13}, {"atom": "H185", "bonds_angstrom": {"Mo20": 1.671}, "iao_charge": -0.09}, {"atom": "Mo23", "bonds_angstrom": {"H184": 1.87, "S14": 2.362, "S25": 2.384, "S11": 2.384, "S24": 2.386, "S13": 2.39}, "iao_charge": 0.34, "iao_charge_in_the_clean_stack": 0.41}, {"atom": "Mo9", "bonds_angstrom": {"H184": 1.871, "S5": 2.366, "S11": 2.383, "S3": 2.386, "S2": 2.387, "S4": 2.389}, "iao_charge": 0.34, "iao_charge_in_the_clean_stack": 0.41}, {"atom": "Mo20", "bonds_angstrom": {"H185": 1.671, "S7": 2.374, "S21": 2.378, "S22": 2.389, "S8": 2.396, "S11": 2.42}, "iao_charge": 0.31, "iao_charge_in_the_clean_stack": 0.41}], "distances_across_the_defect_angstrom": {"Mo23–Mo9": 3.18, "Mo23–Mo20": 3.28, "Mo9–Mo20": 3.28}, "new_bonds_angstrom": {"Mo9–H184": 1.87, "Mo20–H185": 1.67, "Mo23–H184": 1.87}, "largest_move_of_a_host_atom_angstrom": {"within 5 Å": 1.44, "beyond": 1.67}, "localised_orbitals": [{"eV": 0.73, "spin": "both", "filling": 1.0, "share_on_the_near_atoms": 0.62, "largest_shares": {"Mo20": 0.12, "Mo35": 0.09, "Mo23": 0.09, "Mo9": 0.06}}, {"eV": 0.9, "spin": "both", "filling": 1.0, "share_on_the_near_atoms": 0.58, "largest_shares": {"Mo20": 0.11, "Mo6": 0.08, "Mo9": 0.07, "Mo35": 0.05}}, {"eV": 0.99, "spin": "both", "filling": 1.0, "share_on_the_near_atoms": 0.73, "largest_shares": {"Mo12": 0.13, "Mo23": 0.11, "Mo9": 0.11, "Mo20": 0.07}}, {"eV": 2.34, "spin": "both", "filling": 1.0, "share_on_the_near_atoms": 0.86, "largest_shares": {"Mo9": 0.25, "Mo23": 0.24, "H184": 0.07, "Mo20": 0.04}}], "included_correction_for_periodic_images_eV": 0.04}], "hydrogen's_vibrations_in_r²SCAN": {"charge": "0", "stretches_with_only_that_bond's_atoms_moving_per_cm": [{"bond": "Mo20–H185", "length_angstrom": 1.686, "with_H": {"harmonic": 1886, "anharmonic_fundamental": 1821}, "with_D": {"harmonic": 1341, "anharmonic_fundamental": 1308}}], "harmonic_modes_of_its_H_with_all_other_atoms_held_per_cm": [578, 654, 917, 1164, 1261, 1879], "their_zero_point_energy_eV": {"H": 0.4, "D": 0.283}}, "higher_forms_with_the_passivant": {"charge +2": {"r²SCAN": [{"eV_higher": 1.17, "net_spin_moment_mu_B": 0, "new_bonds_angstrom": {"Mo9–H185": 2.06, "S11–H184": 1.36, "Mo20–H185": 2.07, "Mo23–H185": 2.06}}]}, "charge +1": {"r²SCAN": [{"eV_higher": 0.73, "net_spin_moment_mu_B": 1, "new_bonds_angstrom": {"Mo9–H184": 1.89, "Mo9–H185": 1.89, "Mo20–H184": 1.82, "Mo23–H185": 1.82}}]}, "charge 0": {"r²SCAN": [{"eV_higher": 0.15, "net_spin_moment_mu_B": 0, "new_bonds_angstrom": {"Mo9–H184": 1.69, "Mo20–H185": 1.86, "Mo23–H185": 1.85}}, {"eV_higher": 0.45, "net_spin_moment_mu_B": 2, "new_bonds_angstrom": {"Mo9–H185": 2.04, "Mo20–H185": 2.04, "Mo23–H185": 2.02}}, {"eV_higher": 0.62, "net_spin_moment_mu_B": 0, "new_bonds_angstrom": {"Mo9–H185": 2.14, "Mo20–H185": 1.87, "Mo23–H185": 2.13}}, {"eV_higher": 0.65, "net_spin_moment_mu_B": 0, "new_bonds_angstrom": {"Mo9–H185": 2.09, "Mo23–H185": 1.84}}, {"eV_higher": 0.8, "net_spin_moment_mu_B": 0, "new_bonds_angstrom": {"S7–H184": 1.43, "Mo9–H185": 2.1, "Mo20–H185": 1.9, "Mo23–H185": 2.09}}, {"eV_higher": 1.07, "net_spin_moment_mu_B": 0, "new_bonds_angstrom": {"Mo9–H185": 2.25, "S11–H184": 1.36, "Mo20–H185": 1.78}}]}, "charge −1": {"r²SCAN": [{"eV_higher": 0.12, "net_spin_moment_mu_B": 1, "new_bonds_angstrom": {"Mo9–H184": 1.86, "Mo20–H184": 1.87, "Mo23–H185": 1.68}}, {"eV_higher": 1.07, "net_spin_moment_mu_B": 1, "new_bonds_angstrom": {"S7–H184": 1.38, "Mo9–H185": 2.01, "Mo23–H185": 1.85}}, {"eV_higher": 1.28, "net_spin_moment_mu_B": 1, "new_bonds_angstrom": {"Mo9–H185": 2.06, "Mo20–H185": 2.06, "Mo23–H185": 1.97, "S39–H176": 1.39, "O94–H184": 0.98}, "broken_bonds_angstrom": {"O94–H176": 1.76}}, {"eV_higher": 1.37, "net_spin_moment_mu_B": 1, "new_bonds_angstrom": {"Mo9–H185": 1.93, "S11–H184": 1.37, "Mo23–H185": 1.86}}]}, "charge −2": {"HSE06": [{"eV_higher": 0.2, "net_spin_moment_mu_B": 0, "new_bonds_angstrom": {"Mo9–H184": 1.67, "Mo20–H185": 1.87, "Mo23–H185": 1.87}}], "r²SCAN": [{"eV_higher": 0.03, "net_spin_moment_mu_B": 0, "new_bonds_angstrom": {"Mo9–H184": 1.97, "Mo9–H185": 2.06, "Mo20–H184": 1.8, "Mo23–H185": 1.76}}, {"eV_higher": 1.0, "net_spin_moment_mu_B": 0, "new_bonds_angstrom": {"S7–H184": 1.37, "Mo9–H185": 2.08, "Mo20–H185": 2.08, "Mo23–H185": 1.91}}, {"eV_higher": 1.1, "net_spin_moment_mu_B": 0, "new_bonds_angstrom": {"S7–H184": 1.37, "Mo9–H185": 2.08, "Mo20–H185": 2.08, "Mo23–H185": 1.91}}, {"eV_higher": 1.3, "net_spin_moment_mu_B": 0, "new_bonds_angstrom": {"Mo9–H185": 2.02, "Mo20–H185": 2.06, "Mo23–H185": 1.98, "S39–H176": 1.36, "O94–H184": 0.98}, "broken_bonds_angstrom": {"O94–H176": 2.09}}, {"eV_higher": 1.54, "net_spin_moment_mu_B": 0, "new_bonds_angstrom": {"Mo9–H185": 1.92, "S11–H184": 1.36, "Mo23–H185": 1.91}}]}}, "charges_tried_and_not_held_with_the_passivant": {"HSE06": {"+3": "a hole lay in the stack's own filled states, wholly or in part"}, "r²SCAN": {"+3": "a hole lay in the stack's own filled states, wholly or in part"}}, "run_times": ["r²SCAN relaxation in our DFT code, 45 runs (182 to 184 atoms): 63 to 773 s each on 16 vCPUs (AMD EPYC, Intel Xeon, Intel Xeon 6975P-C).", "search of the defect's forms with the learned potential PET-MAD, 6 runs (182 to 184 atoms): 115 to 282 s each on 16 vCPUs (AMD EPYC, Intel Xeon).", "r²SCAN single point with a search for lower states in our DFT code, 4 runs (182 to 183 atoms): 199 to 574 s each on 16 vCPUs (AMD EPYC).", "r²SCAN rough single points on the proposed forms in our DFT code, 17 runs (182 to 184 atoms): 48 to 209 s each on 16 vCPUs (AMD EPYC, AMD EPYC 9755, Intel Xeon, Intel Xeon 6975P-C).", "relaxations with a learned potential, and not DFT, 22 runs (182 to 184 atoms): 3 to 19 s each on one shared H100.", "HSE06 relaxation in our DFT code (183 atoms): 453 s on 16 vCPUs (AMD EPYC).", "HSE06 single point with a search for lower states in our DFT code (183 atoms): 909 s on 16 vCPUs (AMD EPYC).", "HSE06 relaxation in our DFT code, 4 runs (182 atoms): 26 to 45 s each on one H200.", "HSE06 relaxation in our DFT code, 16 runs (182 to 184 atoms): 13 to 54 s each on one H100.", "HSE06 single point with a search for lower states in our DFT code, 9 runs (182 to 184 atoms): 37 to 50 s each on one H100.", "HSE06 single point with a search for lower states in our DFT code, 3 runs (182 atoms): 43 to 72 s each on one H200.", "HISS single point with a search for lower states in our DFT code, 6 runs (182 to 184 atoms): 60 to 219 s each on one H100.", "HISS single point with a search for lower states in our DFT code (183 atoms): 1,029 s on 16 vCPUs (AMD EPYC).", "HISS single point with a search for lower states in our DFT code, 3 runs (182 atoms): 88 to 121 s each on one H200.", "TASK single point with a search for lower states in our DFT code, 5 runs (182 to 183 atoms): 193 to 623 s each on 16 vCPUs (AMD EPYC).", "r²SCAN relaxation in our DFT code, 76 runs (183 to 184 atoms): 12 to 32 s each on one H100.", "r²SCAN single point with a search for lower states in our DFT code, 9 runs (184 atoms): 13 to 19 s each on one H100.", "TASK single point with a search for lower states in our DFT code, 5 runs (184 atoms): 14 to 18 s each on one H100.", "r²SCAN displacements of hydrogen in our DFT code (184 atoms): 668 s on 16 vCPUs (AMD EPYC 9755)."]}